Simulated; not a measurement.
{"formula": "SnSe2", "space_group": "P6_3mc", "property": "Seebeck coefficient against doping and temperature", "of": {"carriers": "electrons"}, "method": {"name": "Boltzmann equation at a constant relaxation time, on r²SCAN's bands with spin–orbit coupling and without rVV10", "program": "The DFT code and BoltzTraP2 26.3.1", "known_error": "In our tests on 18 doped crystals with gaps under 1 eV in r²SCAN, it missed 76 measured coefficients by 24 μV/K in the median, and nine in ten by under 100. Our checks add no k-points between the lines that a note describes, so a value can occasionally be off by several times what they show, above all where many bands cross near an edge, as in a supercell."}, "notes": ["Each mass is that of one parabolic band with as many electrons and the same conductivity or Seebeck coefficient. Those are of the electrons alone, and count the undoped crystal's own among them.", "The values without an axis are for grains of all orientations side by side.", "While one sign of carrier conducts, the coefficient depends on how the relaxation time changes with energy, and not on its length. The second set of values has scattering in proportion to the density of states, which in doped crystals missed measurements by more, nearly always falling short, and sometimes had the wrong sign.", "The highest power factor is sought among the dopings of 10¹⁷ to 10²¹ per cm³ that give the coefficient the carriers' own sign, and leave the Fermi level within 0.5 eV of the gap.", "Doping only moves the Fermi level in the static crystal's bands, which is crude at 10²¹ per cm³. Phonon drag and polarons are left out, and whether the crystal can be so doped or so heated isn't calculated."], "caution": "Some of these results are doubtful; see the notes after them.", "structure": {"cell": {"a": 3.825, "c": 12.457}, "sites": [["Sn", "2b", "1/3", "2/3", 0], ["Se", "2a", 0, 0, 0.1267], ["Se", "2b", "1/3", "2/3", 0.3735]], "relaxed_in": "r²SCAN+rVV10", "starting_structure": "a calculated one from the Alexandria database"}, "values": {"net_doping_per_cm3": [1e+18, 1e+19, 1e+20, 1e+21], "seebeck_coefficient_microvolt_per_K": {"300 K": [-450, -256, -96, -27], "600 K": [-531, -348, -166, -57], "900 K": [-342, -377, -217, -85]}, "seebeck_coefficient_with_scattering_by_density_of_states_microvolt_per_K": {"300 K": [-403, -210, -61, 3], "600 K": [-486, -294, -116, -5], "900 K": [-408, -334, -156, -21]}, "seebeck_coefficient_by_axis_microvolt_per_K": {"a": {"300 K": [-452, -258, -98, -31], "600 K": [-538, -351, -169, -64], "900 K": [-382, -388, -223, -94]}, "c": {"300 K": [-446, -252, -92, -12], "600 K": [-513, -338, -156, -27], "900 K": [-234, -343, -198, -43]}}, "conductivity_over_relaxation_time_1e18_per_ohm_m_s": {"300 K": [0.088, 0.87, 8.2, 62], "600 K": [0.085, 0.82, 7.8, 60], "900 K": [0.35, 0.86, 7.4, 58]}, "conductivity_over_relaxation_time_by_axis_1e18_per_ohm_m_s": {"a": {"300 K": [0.095, 0.95, 9.1, 74], "600 K": [0.094, 0.91, 8.8, 73], "900 K": [0.38, 0.96, 8.4, 72]}, "c": {"300 K": [0.073, 0.72, 6.5, 37], "600 K": [0.068, 0.64, 6.0, 34], "900 K": [0.29, 0.65, 5.3, 31]}}, "undoped_seebeck_coefficient_microvolt_per_K": {"600 K": -427, "900 K": -314}, "undoped_seebeck_coefficient_with_scattering_by_density_of_states_microvolt_per_K": {"600 K": -606, "900 K": -416}, "undoped_seebeck_coefficient_by_axis_microvolt_per_K": {"a": {"600 K": -506, "900 K": -363}, "c": {"600 K": -247, "900 K": -188}}, "undoped_conductivity_over_relaxation_time_1e18_per_ohm_m_s": {"600 K": 0.018, "900 K": 0.31}, "undoped_conductivity_over_relaxation_time_by_axis_1e18_per_ohm_m_s": {"a": {"600 K": 0.019, "900 K": 0.34}, "c": {"600 K": 0.017, "900 K": 0.26}}, "undoped_carriers_of_each_sign_per_cm3": {"600 K": 1.9e+17, "900 K": 3.5e+18}, "fermi_level_above_the_conduction_band_bottom_eV": {"300 K": [-0.07, -0.01, 0.1, 0.41], "600 K": [-0.2, -0.08, 0.07, 0.39], "900 K": [-0.24, -0.16, 0.03, 0.37]}, "conductivity_mass_in_electron_masses": {"300 K": [0.32, 0.32, 0.34, 0.46], "600 K": [0.34, 0.34, 0.36, 0.47], "900 K": [0.37, 0.37, 0.38, 0.48]}, "seebeck_mass_in_electron_masses": {"300 K": [0.71, 0.72, 0.74, 0.91], "600 K": [0.74, 0.74, 0.76, 0.97], "900 K": [0.78, 0.78, 0.8, 0.99]}, "highest_power_factor_over_relaxation_time_1e10_W_per_m_K2_s": {"300 K": 8.0, "600 K": 22, "900 K": 42}, "doping_at_that_power_factor_per_cm3": {"300 K": 5e+19, "600 K": 2e+20, "900 K": 5e+20}, "seebeck_coefficient_at_that_power_factor_microvolt_per_K": {"300 K": -132, "600 K": -133, "900 K": -112}, "gap_of_these_bands_eV": 0.69}, "ground_state": {"method": "r²SCAN+rVV10", "program": "dft", "energy_above_hull_meV_per_atom": 0, "magnetic_order": "none"}, "notes_on_the_results": {"notes": ["The undoped crystal's own electrons and holes change the coefficient by 10 μV/K or more up to 10¹⁸ per cm³ at 600 K and up to 10¹⁹ at 900 K, and the second set's often at heavier doping and lower temperature too. Those values hang on the gap, and on giving electrons and holes the same relaxation time. r²SCAN usually makes a gap too narrow. HSE06 gives these bands a gap of 1.03 eV.", "The bands have a gap of 0.69 eV, against a gap of 0.76 eV without spin–orbit coupling.", "The sums count the calculated bands' states within 1.2 eV of the band edges, with BoltzTraP2's limit on the Fermi function's argument (fd._FD_XMAX) set to 60. For the second set, our script finds the mean squared velocity at each energy in bins of 0.005 meV, on up to eight randomly shifted k-meshes.", "BoltzTraP2 interpolated the bands from 273 k-points that symmetry leaves distinct, and misses further points near the edges by about 2 meV. The crystal's lattice planes lie up to 12.5 Å apart, so each k-point near a band edge was put on a line of 12 across the zone, at right angles to those planes. As a check, the sums were repeated with lines of half as many, and with a Fourier series that is smoother from one line to the next, each time with other random shifts. That changes the given tables of Seebeck coefficients and conductivities by 2% or less, with a coefficient's size taken as at least 86 μV/K and at most 500.", "The undoped values hang on the gap, and the coefficient above all on the assumption that electrons and holes have the same relaxation time. At 300 K so few carriers cross the gap that they aren't given.", "The remaining notes are on the crystal's structure and ground state.", "At its size, the gap in r²SCAN+rVV10 is typically 20 to 40% too narrow, by our tests, and can be under half the real one."]}, "run_times": {"this_property": ["r²SCAN single point, 2 runs (6 atoms): 4 s (72 k-points) and 6 s (300 k-points) on 4 vCPUs (AMD EPYC).", "r²SCAN single point with band energies, 2 runs (6 atoms, 192 k-points): 10 s (bands at 91 k-points) and 10 s (bands at 15 k-points) on 4 vCPUs (AMD EPYC).", "r²SCAN+SOC single point with band energies, 3 runs (6 atoms, 192 k-points): from 10 s (bands at 28 k-points) to 19 s (bands at 92 k-points) on 16 vCPUs (AMD EPYC), summing to 41 s.", "r²SCAN+SOC single point with band energies (6 atoms, 192 k-points, bands at 163 k-points): 2.4 min on 4 vCPUs (Intel Xeon).", "BoltzTraP2, band interpolation and Boltzmann transport, 3 runs (6 atoms, 22 bands): from 42 s (273 irreducible k-points) to 52 s (198 irreducible k-points) on 4 vCPUs (Intel Xeon), summing to 2.4 min.", "Together these used 32 vCPU-minutes."]}}